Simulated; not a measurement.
{"formula": "Y3Zn", "space_group": "Immm", "property": "Bader charges", "method": {"name": "r²SCAN, with Bader's analysis of the density", "program": "our DFT code", "known_error": "In our tests on over 100 crystals, our DFT code's and VASP's mean charges of an element differed by 0.01 e in the median, and by about 0.3 e at most, in perchlorates, where our DFT code's match a calculation with all the electrons."}, "notes": ["A Bader charge is not an oxidation state: in a salt it's usually smaller, and in an alloy it also counts how the atoms share the space.", "Our own script averages the atoms' charges, and gives any maximum of the density on a bond between two like atoms of a non-metal or metalloid to those atoms.", "Electrons between the atoms, as in an electride, count as an atom's unless the density has a maximum there."], "caution": "Some of these results are doubtful; see the notes after them.", "values": {"mean_charges_e": {"Y": null, "Zn": -1.99}, "mean_basin_volumes_Å3": {"Y": 23.9, "Zn": 34.5}, "electrons_outside_the_atoms_per_formula_unit": null}, "structure": {"cell": {"a": 3.703, "b": 5.252, "c": 11.425}, "sites": [["Y", "2a", 0, 0, 0], ["Y", "4j", 0.5, 0, 0.2911], ["Zn", "2c", 0.5, 0.5, 0]], "relaxed_in": "r²SCAN", "starting_structure": "a calculated one from the Alexandria database"}, "ground_state": {"method": "r²SCAN", "program": "our DFT code", "energy_above_hull_meV_per_atom": 47, "magnetic_order": "none"}, "notes_on_the_results": {"notes": ["The density has maxima away from the nuclei, whose 0.54 electrons per formula unit belong to no atom.", "Some are so faint that a small change of the density could remove them. Y has +0.84 e with them and about +0.66 without, so its charge is not settled.", "The basins leave out 4% of the cell, where the density is under 0.001 electrons per bohr³ or belongs to no atom."]}, "run_times": {"this_property": ["Our DFT code, r²SCAN single point with Bader charges (4 atoms, 1,944 k-points): 30 s on 4 vCPUs (AMD EPYC)."]}}